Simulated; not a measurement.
{"formula": "WSe2", "space_group": "R3m", "property": "point defect", "of": {"defect": "W vacancy"}, "method": {"name": "HSE06 supercell at one k-point, with the atoms held where r²SCAN+rVV10 left them after a search in PBEsol, and corrected for its size, with a higher spin's energy counted from its closed shell's by a second code", "program": "VASP 6.6.1, with our DFT code for the band gap and the permittivities, our DFT code for the step to the valence-band top, our DFT code for the energy of a higher spin against its closed shell, and pydefect 0.10.1 for the correction", "known_error": "This sort of defect wasn't checked systematically, but donors' levels deeper than 0.1 eV were 0.3 eV from measured ones on average, and anion vacancies' 0.5 eV. Any check of this hybrid's levels against measurement, here or in the notes, used r²SCAN's step from the supercell's highest filled level to the valence-band top. None was repeated with the hybrid's own step, which is used here. That step is calculated in our DFT code, and is taken to be the same in VASP. None of those checks against measurement had a state whose energy was counted from its closed shell's by a second code, as one is here."}, "notes": ["Charges from +4 to −4 were calculated, in a supercell of 48 atoms whose images lie 10.1 Å apart. There, at one mean-value k-point, away from Γ, VASP relaxed 62 defect structures with PBEsol, and then, with r²SCAN+rVV10, the best at each charge that the defect held. A relaxation stops, often at its first step in the second functional, once it is predicted to gain under 4 meV more in the first or 8 meV in the second, and that gain is counted. One that runs out of steps may have up to 50 meV left. The size correction (after Kumagai and Oba) uses a static permittivity of 6.3 to 14.6 by axis.", "The remaining notes are on the crystal's structure and ground state.", "The gap in r²SCAN+rVV10 is typically 20 to 30% too narrow, by our tests.", "With spin–orbit coupling a gap in r²SCAN+rVV10 is usually too narrow, so it needn't be nearer the real one than the gap without."], "caution": "Some of these results are doubtful; see the notes after them.", "values": {"host_band_gap_eV": 1.54, "stable_charges": [1, 0, -1, -2, -3], "further_charges_may_be_stable": true, "transition_levels": [{"charges": "+1/0", "above_valence_band_eV": 0.06, "below_conduction_band_eV": 1.49}, {"charges": "0/-1", "above_valence_band_eV": 0.49, "below_conduction_band_eV": 1.05}, {"charges": "-1/-2", "above_valence_band_eV": 0.96, "below_conduction_band_eV": 0.58}, {"charges": "-2/-3", "above_valence_band_eV": 1.33, "below_conduction_band_eV": 0.21}]}, "structure": {"cell": {"a": 3.302, "c": 19.741}, "sites": [["W", "3a", 0, 0, 0], ["Se", "3a", 0, 0, 0.2491], ["Se", "3a", 0, 0, 0.4177]], "relaxed_in": "r²SCAN+rVV10", "starting_structure": "a calculated one from the Alexandria database"}, "ground_state": {"method": "r²SCAN+rVV10", "program": "our DFT code", "energy_above_hull_meV_per_atom": 0, "magnetic_order": "none"}, "notes_on_the_results": {"notes": ["VASP then ran HSE06 on seven of the defect's structures and on the perfect cell, with the atoms held. Those are the states that were stable in r²SCAN or might become so, and the hybrid hasn't tested any other charge. The valence-band top is the perfect cell's highest level, moved by HSE06's own step from its k-point to the true top, and the gap of 1.5 eV is HSE06's by our DFT code. These values leave out spin–orbit coupling, which narrows the ground state's gap by 0.15 eV. The step from the perfect cell's highest filled level to the valence-band top is 0.49 eV, by two HSE06 runs in our DFT code on r²SCAN+rVV10's structures: the perfect supercell at its one k-point, and the crystal's own cell on a k-mesh. Having only one k-point shifts that level, usually downwards through the exact exchange, and counting the step from it cancels that error.", "A hybrid can put a charge's structures and spins in another order than r²SCAN+rVV10 does, and tends to favour bonds between anions. So any other one that r²SCAN+rVV10 had relaxed was to be repeated too, if by r²SCAN+rVV10's differences of energy it would come within 0.2 eV of being stable in HSE06, within 0.5 eV at a charge that HSE06 hadn't yet run, or within 0.8 eV where it has more such bonds than r²SCAN+rVV10's choice. That added seven runs, at a charge of +1, 0, −1, −2 and −3. For the charge of +1, a state with three unpaired electrons lies 0.06 eV below the first one that HSE06 ran, and takes its place. r²SCAN+rVV10 had put it about as low as its own choice.", "As the Fermi level rises through the gap, the defect's charge goes from +1 to 0, then −1, then −2, then −3. (+1/0) lies 0.06 eV above the valence-band top and 1.49 eV below the conduction-band bottom. (0/−1) lies 0.49 eV above the valence-band top and 1.05 eV below the conduction-band bottom. (−1/−2) lies 0.96 eV above the valence-band top and 0.58 eV below the conduction-band bottom. (−2/−3) lies 1.33 eV above the valence-band top and 0.21 eV below the conduction-band bottom.", "Counting from the valence-band top, the study from r²SCAN+rVV10's energies, in the same gap, has (+1/0) at 0.03 eV; (0/−1) at 0.50 eV; (−1/−2) at 0.89 eV; (−2/−3) at 1.36 eV.", "At a charge of −3, with one unpaired electron and 47% of the atoms' spin on three W, its 6 nearest Se (at first 2.53 Å away) move by under 0.05 Å on average. At a charge of −2, its 6 nearest Se (at first 2.53 Å away) move by under 0.05 Å on average. At a charge of −1, with one unpaired electron and 85% of the atoms' spin on four W and four Se, its 6 nearest Se (at first 2.53 Å away) move by up to 0.1 Å outwards and 0.1 Å inwards. At a charge of 0, with two unpaired electrons and 66% of the atoms' spin on two W and two Se, its 6 nearest Se (at first 2.53 Å away) move by up to 0.2 Å outwards and 0.2 Å inwards. At a charge of +1, with three unpaired electrons and 81% of the atoms' spin on two W and six Se, its 6 nearest Se (at first 2.53 Å away) move by up to 0.2 Å inwards.", "Where a closed shell's last filled and first empty orbitals lay close in energy and were at least partly localised, our DFT code relaxed it in r²SCAN+rVV10 both without spin and as a triplet. For the charge of −2, where they lay 0.34 eV apart, the triplet lies 0.07 eV higher than the closed shell. So the spin at −2 is unsure in r²SCAN+rVV10. For the charge of −4, where they lay 0.31 eV apart, the triplet was then relaxed in VASP too, and there it lies 0.03 eV higher than the closed shell. So the spin at −4 is unsure in r²SCAN+rVV10. Our DFT code then ran HSE06 on both spins, each held at its own structure in r²SCAN+rVV10. The higher spin's energy is VASP's for the closed shell plus our DFT code's difference, and its atoms' spins are our DFT code's, by Hirshfeld's partition. In HSE06 the triplet at −2 is 0.01 eV higher than the closed shell. That is too near for HSE06 to settle the spin. In HSE06 the triplet at −4 is 0.01 eV lower than the closed shell, and takes its place. That is too near for HSE06 to settle the spin. No state with opposed spins and no net moment was sought.", "At a charge of −2 or above, the vacancy's holes can bond the anions around it in many ways. So further starting structures brought those anions together, or moved one towards the empty site. The most promising new structures, if any, were also relaxed in r²SCAN+rVV10, and count where it finds them clearly lower. A still lower one isn't ruled out. That near the conduction-band bottom, and at so high a charge, (−2/−3) may not lie in the gap at all, given the error of the correction for the cell's size. Not every starting structure settled in the search for a distortion that traps a hole at a charge of −4, so a lower state at a charge of −3 may have been missed.", "Each charge's spin was chosen at a k-point that splits degenerate levels, and in PBEsol unless another came close there or a triplet was run as above, so a higher one may be the true one.", "The closed shell at a charge of −4 didn't come out stable, but may be, since in r²SCAN the size correction and the valence-band top's move to HSE06's come to over two thirds of its level's height.", "The level (+1/0) lies so near the valence-band top that the charge +1 may not be stable."]}, "run_times": {"this_property": ["Our DFT code, r²SCAN single point, 2 runs (3 atoms): 5 s (196 k-points) and 8 s (722 k-points) on 4 vCPUs (AMD EPYC).", "Our DFT code, r²SCAN single point with band energies, 4 runs (3 atoms): from 5 s (196 k-points, bands at 26 k-points) to 8 s (196 k-points, bands at 112 k-points) on 4 vCPUs (AMD EPYC), summing to 24 s.", "Our DFT code, HSE06 single point with band energies (3 atoms, 256 k-points, bands at 4 k-points): 21 s on 16 vCPUs (AMD EPYC).", "Our DFT code, r²SCAN DFPT Γ-point phonons, permittivity and Born charges with their ground state (3 atoms, 256 k-points, further k-points of its own for the field's response): 15 s on 4 vCPUs (AMD EPYC).", "pydefect, finite-size charge corrections, 83 runs: 2 to 4 s each on 4 vCPUs, summing to 3.9 min.", "Our DFT code, r²SCAN+rVV10 relaxation of a supercell's atoms, to compare its spins, 4 runs (47 atoms, 1 k-point): from 99 s (2 steps) to 7.7 min (spin-polarised, 3 steps) on 4 vCPUs (Intel Xeon), summing to 19 min.", "Our DFT code, HSE06 single point of a supercell, to compare its spins, 4 runs (47 atoms, 1 k-point): from 3.0 min to 11 min (spin-polarised) on 4 vCPUs (Intel Xeon), summing to 22 min.", "Our DFT code, HSE06 single point of the perfect supercell for the step to the valence-band top (48 atoms, 1 k-point): 32 s on 16 vCPUs (Intel Xeon).", "Our DFT code, HSE06 single point with band edges for the step to the valence-band top (3 atoms, 324 k-points): 14 s on 16 vCPUs (Intel Xeon).", "Its runs, timed or not, include those on the perfect crystal, and the semilocal search for the defect's structures."]}}